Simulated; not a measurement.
{"formula": "Ba2YNbO6", "space_group": "Fm-3m", "property": "relaxed structure and formation energy", "method": {"name": "r²SCAN", "program": "our DFT code", "known_error": "On oxides and halides in our tests, it missed measured formation enthalpies by 0.07 eV per atom and volumes by 1% on average. Its competing phases and elements may have used one too. Put on one zero, their energies agreed within 0.13 meV per atom in nine of ten, but about one magnetic run in fifty ended in another state."}, "notes": ["The hull is built from a list of measured and predicted phases of these elements, in the same method. Most of those were relaxed by a learned potential and then loosely by DFT, which in a few left the potential's cell as it was.", "In our tests the cohesive energies of 22 transition metals missed by 0.4 eV per atom on average, and a compound carries its elements' errors in proportion.", "The formation energy is relative to bcc Ba, hcp Y (ferromagnetic in r²SCAN, unlike the real metal; the moments lower it by about 40 meV per atom), bcc Nb and O₂ molecules.", "In a wide-gap oxide of Ti, V, Nb, Ta, Mo or W, the gap in r²SCAN is typically 0 to 15% below the measured edge of absorption, by our tests."], "caution": "Some of these results are doubtful; see the notes after them.", "values": {"formation_energy_eV_per_atom": -3.395, "energy_above_hull_meV_per_atom": 0, "cohesive_energy_eV_per_atom": 6.56, "band_gap_eV": 3.53, "gap_is_direct": true, "least_direct_gap_eV": 3.53, "density_g_per_cm3": 6.06, "volume_Å3_per_atom": 15.14, "magnetic_order": "none", "dimensions_of_bonding": 3, "is_polar": false, "nearest_neighbours_Å": {"Nb–O": 2.0, "Y–O": 2.23, "Ba–O": 2.99}, "neighbours": {"Ba": "12 O at 2.99 Å [BaO₁₂ cuboctahedron]", "Y": "6 O at 2.23 Å [YO₆ octahedron]", "Nb": "6 O at 2.00 Å [NbO₆ octahedron]", "O": "1 Nb at 2.00 Å, 1 Y at 2.23 Å and 4 Ba at 2.99 Å"}, "shortest_distances_of_other_pairs_Å": {"Ba–Y": 3.66, "Ba–Nb": 3.66}, "lowest_mixture_of_other_formulas": [{"formula": "Ba4Nb2O9", "space_group": "P6_3/m", "share_of_atoms": 0.75, "formation_energy_eV_per_atom": -3.145, "structure_is_from": "the Materials Project"}, {"formula": "Y2O3", "space_group": "Ia-3", "share_of_atoms": 0.25, "formation_energy_eV_per_atom": -3.871, "structure_is_from": "the Materials Project"}], "energy_above_that_mixture_meV_per_atom": -68}, "measured": ["Measured at an unlisted temperature: a = 8.432 Å (Fu and IJdo, Journal of Solid State Chemistry 179, 1022, 2006; COD 1528502). The relaxed volume is 1.0% larger. In the measured cell, the relaxed fractional coordinates put every atom within 0.02 Å of its measured place.", "The measured isotropic Young's modulus is 217 ± 15 GPa, by nanoindentation, on a polycrystal (Solodovnikov et al., Ceramics International, 2026).", "The measured heat capacity is 20.49 J/(K·mol of atoms), at 300 K, by differential scanning calorimetry (Solodovnikov et al., Ceramics International, 2026).", "The measured linear thermal expansion is 7.6 × 10⁻⁶/K, at 273 K, by x-ray diffraction, on a powder (Solodovnikov et al., Ceramics International, 2026).", "The measured highest Raman-active phonon that isn't an LO mode is about 806 cm⁻¹, by Raman scattering, on a polycrystal (Solodovnikov et al., Ceramics International, 2026).", "Measured: band gap 3.8 eV (powder, diffuse reflectance).", "Measured: density 6.11 g/cm³.", "Measured: volume 14.99 Å³/atom (diffraction)."], "structure": {"cell": {"a": 8.46}, "sites": [["Ba", "8c", 0.25, 0.25, 0.25], ["Y", "4a", 0, 0, 0], ["Nb", "4b", 0.5, 0.5, 0.5], ["O", "24e", 0.2641, 0, 0]], "relaxed_in": "r²SCAN", "before_relaxation": {"source": "a measured one from the Crystallography Open Database", "space_group": "Fm-3m", "cell": {"a": 8.432}, "sites": [["Ba", "8c", 0.25, 0.25, 0.25], ["Y", "4a", 0, 0, 0], ["Nb", "4b", 0.5, 0.5, 0.5], ["O", "24e", 0.2665, 0, 0]]}}, "repeats": [{"of": "relaxation and ground state", "report": ["VASP relaxed Ba₂YNbO₆ again in r²SCAN, from our DFT code's structure but with its own starting spins, with VASP's own PAW files and energies of the elements. Our DFT code's values are in brackets.", "It has space group Fm-3m, with a = 8.462 Å (8.460 Å).", "Formation energy: −3.403 eV per atom (−3.395).", "Volume: 15.15 Å³ per atom (15.14).", "Gap: 3.52 eV (3.53)."], "run_times": {"this_calculation": ["The learned potential PET-OMat, finite-difference Hessian to precondition DFT's relaxation (10 atoms): 9 s on 4 vCPUs (Intel Xeon)."]}}], "notes_on_the_results": {"notes": ["A learned potential took the relaxation's first steps, and DFT finished it. Its relaxation looked for no distortion of lower symmetry, except any that an order of spins or orbitals brings. A separate calculation of its harmonic phonons, in the same method, gave an imaginary mode. That may mean that the crystal would distort at 0 K. These values are for the structure as given.", "Another structure of this formula, one built by analogy with a form of Ba₂TbNbO₆, in space group I4/m, lies 2 meV per atom below the crystal, which counts as a tie, and has nearly the same volume.", "The relaxed crystal is itself among the listed phases, one from the Materials Project, and the Materials Project or the COD lists a sample in its space group.", "No moments survive from a start with parallel spins.", "The band gap is direct, at Γ."]}, "run_times": {"relaxation_and_ground_state": ["Our DFT code, r²SCAN single point, 2 runs (10 atoms): 6 s (4×4×4 k-mesh, spin-polarised) and 6 s (7×7×7 k-mesh) on 4 vCPUs (AMD EPYC).", "Our DFT code, r²SCAN relaxation (10 atoms, 4×4×4 k-mesh, 4 steps): 8 s on 4 vCPUs (AMD EPYC).", "Our DFT code, r²SCAN single point with band energies, 3 runs (10 atoms, 4×4×4 k-mesh): from 4 s (bands at 2 k-points) to 5 s (bands at 32 k-points) on 4 vCPUs (AMD EPYC), summing to 13 s.", "Together these used 2.2 vCPU-minutes."]}}